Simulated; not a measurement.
{"formula": "InTe", "space_group": "R3m", "property": "point defect", "of": {"defect": "Te vacancy", "site": ["Te", "3a", 0, 0, 0.4894]}, "method": {"name": "DD-RSH-CAM supercell at one k-point, with the atoms held where r²SCAN+rVV10 left them after a search in PBEsol, and corrected for its size", "program": "VASP 6.6.1, with our DFT code for the band gap and the permittivities, and pydefect 0.10.1 for the correction", "known_error": "Seven anion vacancies' levels were 0.2 eV from measured ones on average."}, "notes": ["Charges from +2 to −4 were calculated, in a supercell of 48 atoms whose images lie 12.6 Å apart. There, at one mean-value k-point, away from Γ, VASP relaxed 21 defect structures with PBEsol, and then, with r²SCAN+rVV10, the best at each charge that the defect held. A relaxation stops, often at its first step in the second functional, once it is predicted to gain under 4 meV more in the first or 8 meV in the second, and that gain is counted. One that runs out of steps may have up to 50 meV left. The size correction (after Kumagai and Oba) uses a static permittivity of 8.7 to 11.7 by axis. Of two sites it is on the one that is lowest at a charge of 0, by 0.03 eV in PBEsol. Its other charges were started only there, and on another site its levels may differ.", "VASP then ran DD-RSH-CAM on four of the defect's structures and on the perfect cell, with the atoms held. Those are the states that were stable in r²SCAN or might become so, and the hybrid hasn't tested any other charge. The valence-band top is the perfect cell's highest level, moved by r²SCAN's step from its k-point to the true top, and the gap of 1.2 eV is DD-RSH-CAM's by our DFT code. These values leave out spin–orbit coupling, which narrows the ground state's gap by 0.10 eV. DD-RSH-CAM's share of exact exchange falls from 100% at short range to 12% at long range, which is the inverse of the crystal's electronic permittivity, and is half way between at 0.4 Å.", "Only the nearest neighbours are listed, so longer bonds may be left out.", "The remaining notes are on the crystal's structure and ground state.", "Without spin–orbit coupling, a narrow gap in r²SCAN+rVV10 of a compound of Sb, Te, Hg or Tl can be too wide as well as too narrow."], "caution": "Some of these results are doubtful; see the notes after them.", "structure": {"cell": {"a": 4.312, "c": 26.659}, "sites": [["In", "3a", 0, 0, 0], ["In", "3a", 0, 0, 0.1042], ["Te", "3a", 0, 0, 0.2816], ["Te", "3a", 0, 0, 0.4894]], "relaxed_in": "r²SCAN+rVV10", "starting_structure": "a calculated one from the Open Quantum Materials Database"}, "values": {"host_band_gap_eV": 1.25, "stable_charges": [0, -1, -2], "transition_levels": [{"charges": "0/-1", "above_valence_band_eV": 0.71, "below_conduction_band_eV": 0.54}, {"charges": "-1/-2", "above_valence_band_eV": 0.88, "below_conduction_band_eV": 0.36}]}, "ground_state": {"method": "r²SCAN+rVV10", "program": "our DFT code", "energy_above_hull_meV_per_atom": 0, "magnetic_order": "none"}, "notes_on_the_results": {"notes": ["As the Fermi level rises through the gap, the defect's charge goes from 0 to −1, then −2. (0/−1) lies 0.71 eV above the valence-band top and 0.54 eV below the conduction-band bottom. (−1/−2) lies 0.88 eV above the valence-band top and 0.36 eV below the conduction-band bottom. No positive state was found to be stable in the gap.", "Counting from the valence-band top, the study from r²SCAN+rVV10's energies, in HSE06's gap of 1.0 eV, has (0/−2) at 0.57 eV. That puts (0/−2) 0.44 eV below HSE06's conduction-band bottom.", "At a charge of 0, its 3 nearest In (at first 2.85 Å away) move by up to 0.2 Å outwards and 0.5 Å inwards. At a charge of −1, with one unpaired electron and 49% of the atoms' spin on four In, its 3 nearest In (at first 2.85 Å away) move by 0.3 to 0.7 Å inwards. At a charge of −2, one In atom nearby moves 1.1 Å towards the site, and then has 3 In at 2.86 to 2.95 Å and 2 Te at 3.08 to 3.23 Å, while one other In atom moves 0.7 Å towards the site.", "The charge −1 is stable by only 0.09 eV, which is within this method's error, so it may not be stable at all."]}, "run_times": {"this_property": ["Our DFT code, r²SCAN DFPT permittivity and Born charges with their ground state (4 atoms, 338 k-points, further k-points of its own for the field's response): 33 s on 16 vCPUs (AMD EPYC).", "Our DFT code, RPA@r²SCAN dielectric matrix at one q-point with its ground state (4 atoms, 4 k-points, 1,284 empty bands, 150 eV screening cutoff): 16 s on 16 vCPUs (Intel Xeon).", "Our DFT code, DD-RSH-CAM single point (4 atoms, 100 k-points): 38 s on 16 vCPUs (Intel Xeon).", "Our DFT code, DD-RSH-CAM's screened stand-in single point with band energies (4 atoms, 100 k-points, bands at 2 k-points): 52 s on 16 vCPUs (Intel Xeon).", "Our DFT code, r²SCAN single point, 2 runs (4 atoms): 6 s (81 k-points) and 9 s (338 k-points) on 4 vCPUs (AMD EPYC).", "Our DFT code, r²SCAN single point with band energies, 2 runs (4 atoms, 196 k-points): 8 s (bands at 9 k-points) and 13 s (bands at 88 k-points) on 4 vCPUs (AMD EPYC).", "Our DFT code, HSE06 single point with band energies (4 atoms, 100 k-points, bands at 2 k-points): 32 s on 16 vCPUs (AMD EPYC).", "Our DFT code, r²SCAN single point with band energies (4 atoms, 196 k-points, bands at 4 k-points): 9 s on 4 vCPUs (Intel Xeon).", "Our DFT code, r²SCAN DFPT Γ-point phonons, permittivity and Born charges with their ground state (4 atoms, 338 k-points, further k-points of its own for the field's response): 52 s on 16 vCPUs (AMD EPYC).", "pydefect, finite-size charge corrections, 24 runs: 2 to 3 s each on 4 vCPUs, summing to 52 s.", "Its runs, timed or not, include those on the perfect crystal, and the semilocal search for the defect's structures."]}}